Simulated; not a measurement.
{"formula": "C12H16N3O2", "space_group": "C2/c", "property": "band gap", "method": {"name": "HSE06, without phonons or spin–orbit coupling", "program": "dft"}, "notes": ["The least direct gap is taken within one spin.", "Coordinates of k are in the reciprocal axes of the conventional cell.", "The remaining notes are on the crystal's structure and ground state.", "r²SCAN+rVV10 can choose the wrong magnetic order, or give one to a crystal that really has none."], "caution": "The crystal's structure or ground state is in some doubt; see the notes after the results.", "structure": {"cell": {"a": 10.855, "b": 10.265, "c": 10.494, "beta": 106.37}, "sites": [["C", "4e", 0, 0.1274, 0.25], ["C", "4e", 0, 0.269, 0.25], ["C", "8f", 0.0601, 0.4743, 0.358], ["C", "8f", 0.0644, 0.3394, 0.3634], ["C", "8f", 0.0683, 0.0917, 0.8009], ["C", "8f", 0.0764, 0.16, 0.9316], ["C", "8f", 0.176, 0.1397, 0.7458], ["H", "8f", 0.0077, 0.1207, 0.9796], ["H", "8f", 0.0563, 0.2632, 0.912], ["H", "8f", 0.11, 0.4709, 0.9459], ["H", "8f", 0.1185, 0.2914, 0.4532], ["H", "8f", 0.1729, 0.1485, 0.9984], ["H", "8f", 0.1654, 0.244, 0.7253], ["H", "8f", 0.1781, 0.0893, 0.655], ["H", "8f", 0.2324, 0.3773, 0.1797], ["O", "8f", 0.1924, 0.0898, 0.415], ["N", "4e", 0, 0.5427, 0.25], ["N", "8f", 0.0915, 0.0514, 0.3293]], "relaxed_in": "r²SCAN+rVV10", "starting_structure": "a measured one from the Crystallography Open Database"}, "values": {"band_gap_eV": 2.56, "gap_type": "between opposite spins", "valence_top_at": "Γ", "conduction_bottom_at": "zone-boundary point k = (1, 0, 0)", "least_direct_gap_eV": 2.93, "least_direct_gap_at": "Γ", "sizes_of_the_largest_moments_within_atomic_spheres_μB": {"O": 0.18, "N": 0.15}}, "ground_state": {"method": "r²SCAN+rVV10", "program": "dft", "energy_above_hull_meV_per_atom": 279, "band_gap_eV": 1.36, "magnetic_order": "ferromagnetic", "kind_of_order_is_decided_in_this_method": false}, "notes_on_the_results": {"notes": ["The valence top is in the majority spin, and the conduction bottom in the other.", "The remaining notes are on the crystal's structure and ground state.", "Its volume ends 6% smaller than in the measured structure from which it began. The calculation leaves out thermal and zero-point expansion.", "The magnetic order is undecided, since the lowest states are too close to rank with confidence."]}, "run_times": {"this_property": ["HSE06 single point with band energies (66 atoms, 16 k-points, bands at 3 k-points, spin-polarised): 60 s on 16 vCPUs (AMD EPYC)."]}}